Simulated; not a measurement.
{"stack_from_the_bottom_up": "W(110) | about 7.5 F atoms per nm² | W(110)", "subject": "The electrical resistance and the adhesion of a join that holds foreign atoms, such as an etch, a precursor or the air leaves, as at the floor of a via in a chip's wiring.", "series": ["Conductors on both sides of about 7.5 F atoms per nm² (what changes is the conductor)", "W(110) | about 7.5 F atoms per nm² | another conductor (what changes is that conductor, and with it the match of the lattices)", "F between two crystals of W(110) (what changes is its amount)", "About 7.5 foreign atoms per nm² between two crystals of W(110) (what changes is their element)"], "method": {"structure": "Plane-wave PAW r²SCAN in our DFT code, at 0 K, with a smooth cutoff centred on 570 eV and no spin–orbit coupling. The slab has 82 atoms and 57 Å², with vacuum beyond it and a dipole correction. Its crystals share one plane lattice, at which each bulk was relaxed along the normal. Each lead's outer planes keep that bulk's spacing, and the upper ones move as one block. The rest was relaxed with 14 k-points in the plane and 0.2 eV of Gaussian smearing, without spin.", "search": "The learned potentials PET-MAD-XS and PET-MAD proposed forms, in 1,305 relaxations and short anneals. Those varied each crystal's translation and twin, the foreign atoms' places, and the number of each lead's atoms at its face (by whole formula units), which come from or go to its bulk. 4 of 4 independent searches ended within 0.01 J/m² of PET-MAD's lowest. r²SCAN relaxed 13 forms, and the lowest that kept both leads' crystals whole is given, whose start PET-MAD had put 0.01 J/m² over its own. The faces, their orientation and the repeat were chosen, and the foreign atoms were kept at the join and from forming a gas's molecules, so their loss wasn't tried.", "resistance": "Landauer transmission at zero bias between two semi-infinite perfect crystals, from plane-wave PAW DFT in our DFT code, in r²SCAN, PBEsol, LAK (the meta-GGA of Lebeda, Aschebrock and Kümmel) and PBEsol+SOC (with spin–orbit coupling), all on one structure. The junction's potential comes from a slab of 162 atoms, with about 15 Å or more of each crystal, k-points that span 38 Å or more, a Gaussian smearing of 0.1 eV and no search for lower electronic states. Each crystal's potential comes from a bulk run of its own. The plane waves fade out smoothly around 570 eV in r²SCAN, 510 eV in PBEsol, 570 eV in LAK and 510 eV in PBEsol+SOC. The conductance per area, G, is averaged over the electrons' energies at 300 K, with the atoms at rest, and is summed over 100 inequivalent k-points in r²SCAN, on a fixed mesh of 14×14. With G₁ and G₂ the perfect crystals' ballistic conductances, the specific resistance is 1/G − (1/G₁ + 1/G₂)/2, a formula that takes the arriving electrons' directions to be randomised. 1 fΩ m² is 10⁻¹⁵ Ω m².", "adhesion": "The work of separation is the least that was found for a cut at the join, with the foreign atoms free to take any place on either face, so a fast crack may need more. The leads' atoms only relax after each such move, though that can rebuild a face. None comes from or goes to the bulk on parting, so the faces keep any vacancies of the join. The potentials relaxed 699 partings, and r²SCAN their best 6. Those came from two independent searches, whose works differed by 0.02 J/m² (0.6%). They tried other places for the foreign atoms only in cuts that ran among them or within about a plane of the nearest, though then from any depth, and only relaxed the other cuts. Each half keeps the stack's plane lattice, and was shaken and relaxed by r²SCAN, with no other search for reconstructions. The energies are single points with 30 k-points and 0.15 eV of smearing, extrapolated to none, each with a search for lower electronic states, which tries other magnetic orders in r²SCAN only. PBEsol and RPBE use r²SCAN's structures, scaled evenly to their own mean volume of the two leads."}, "checks_and_errors": {"resistance": "This method missed its lab check. On sharp joins of 27 pairs of elemental metals, the main method differed from the resistances measured in cold, mostly sputtered multilayers by a factor of 1.8 on average, with 16 too high, and several off by over threefold. A magnet counted by a quarter of the sum of its two spins' resistances. Without the 4 pairs that mix most in those samples the mean factor was 1.6. Where two pairs' measurements differ by over 75%, it ordered them rightly 83% of the time. Through a layer of h-BN it was many orders of magnitude under the one measurement, whose transferred sheet may not have been in clean contact. We found no usable measurement for a conducting liner, a residue or a compound's join. As a second code, SIESTA with TBtrans repeated 88 of our smaller junctions in PBEsol, on the same structures and by the same formula. Of those, 53 had a liner or residue, and 81 were drawn at random. It gave no result on 2 more. It hadn't finished 2 more. Our DFT code's whole resistance differed from SIESTA's by a median 1.9%, and by at most 17%.", "adhesion": "Works of adhesion missed our lab check, on 12 similar pairs, nearly all with Cu. Clean cells at 0 K differed from the measurements, most of which were made hot, by 99% of their size on average (10 too high).", "our_tests_of_these_stacks": "In 12 stacks, longer leads with refined k-points moved the resistance by under 4%, but by 9% through graphene. In eight, denser k-points moved the work by under 1%. The structure is far less sure. Nearly tied forms have differed twofold in resistance. In ten such joins a repeat of 1.6 to 2 times the area, with nearly the same amount, changed the resistance by a median 11% and by up to 33%. It changed the work by a median 11% and by up to 43%, except that the weakest join's doubled. Those changes include any misses of the searches. In 12 drawn at random, a search of twice the effort from another seed ended over 0.01 J/m² lower twice and higher twice, by up to 0.09 J/m² (about 4% of a typical work). ", "limits": "A join with foreign atoms is in the lowest form that was found with the conductors' faces free to rearrange, and not as a process would leave it. Leads of one conductor are aligned or twinned, so their clean join has no ordinary grain boundary and little or no resistance, whereas two conductors' has its own. The repeat is too small for wide islands. Semilocal functionals can make an oxide or a halide conduct too well."}, "layers_in_r²SCAN": {"lower W": {"crystal": "bcc", "surface_cells": 8, "principal_strains_in_the_plane_percent": [0.0, 0.0], "strain_along_the_normal_percent": 0.0}, "F": {"atoms": {"F": 4}, "atoms_per_nm2": 7.0, "range_of_their_heights_A": 1.97}, "upper W": {"crystal": "bcc", "surface_cells": 8, "principal_strains_in_the_plane_percent": [0.0, 0.0], "strain_along_the_normal_percent": 0.0, "least_angle_between_its_closest_rows_and_those_of_the_crystal_below_deg": 0}, "the_conductor's_atoms_at_the_join_beyond_two_perfect_faces": -2}, "resistance": {"by_method": {"r²SCAN": {"conductance_per_fOhm_m2": 0.4049, "perfect_crystal's_ballistic_conductance_per_fOhm_m2": 0.801, "percent_of_channels_reflected": 49.4, "change_in_the_resistance_on_every_other_k_point_percent": 1.9}, "PBEsol": {"conductance_per_fOhm_m2": 0.453, "perfect_crystal's_ballistic_conductance_per_fOhm_m2": 0.89, "percent_of_channels_reflected": 49.1, "change_in_the_resistance_on_every_other_k_point_percent": 0.8}, "LAK": {"conductance_per_fOhm_m2": 0.3498, "perfect_crystal's_ballistic_conductance_per_fOhm_m2": 0.697, "percent_of_channels_reflected": 49.8, "change_in_the_resistance_on_every_other_k_point_percent": 2.4}, "PBEsol+SOC": {"conductance_per_fOhm_m2": 0.3829, "perfect_crystal's_ballistic_conductance_per_fOhm_m2": 0.746, "percent_of_channels_reflected": 48.7, "change_in_the_resistance_on_every_other_k_point_percent": 1.3}}, "range_across_methods_as_percent_of_their_mean": 27.2, "what_it_adds_to_a_via_of_10_by_10_nm_in_r²SCAN_ohm": 12.2}, "adhesion": {"the weakest cut": {"work_of_separation_J_m2": {"r²SCAN": 3.25, "PBEsol": 3.36, "RPBE": 2.28}, "F_atoms_on_each_half": {"lower": 4, "upper": 0}, "outer_layers_of_each_relaxed_half_ending_at_its_face": {"lower": "8 W / 6 W / 4 F", "upper": "8 W / 8 W"}, "work_functions_of_the_parted_faces_in_r²SCAN_eV": {"lower half": 5.39, "upper half": 4.83}}}, "other_low_forms": [{"r²SCAN_energy_over_the_given_form_J_m2": 0.013, "r²SCAN_specific_resistance_fOhm_m2": 1.33}, {"r²SCAN_energy_over_the_given_form_J_m2": 0.107, "the_conductor's_atoms_at_the_join_beyond_two_perfect_faces": -3, "r²SCAN_specific_resistance_fOhm_m2": 1.41}], "with_copper_for_comparison": {"Cu(111) | about 7.5 F atoms per nm² | Cu(111)": {"specific_resistance_fOhm_m2": {"r²SCAN": 1.11, "PBEsol": 1.05, "LAK": 1.14}, "work_of_separation_J_m2": {"r²SCAN": 1.47, "PBEsol": 1.47, "RPBE": 0.62}, "notes": ["On parting, 1 Cu of the leads moved by over 1 Å (up to 2.7), and the work includes whatever that rebuilding gains."]}}, "bonds_and_charges_in_r²SCAN": {"F": {"its_atoms": {"F": {"atoms": 4, "mean_bader_charge_e": -0.75}}, "their_neighbours": {"F-F": {"shortest_A": 2.17}, "F-W": {"shortest_A": 2.05, "within_2.42_A": {"for_each_atom": 3.0, "mean_A": 2.13}}}, "the_leads'_atoms_within_its_range_of_heights": {"W": {"atoms": 7, "mean_bader_charge_e": 0.17}}, "the_leads'_atoms_that_it_touches_beyond_that_range": {"W": {"atoms": 6, "mean_bader_charge_e": 0.25}}}, "the leads' deeper relaxed planes": {"lower W": {"W": {"atoms": 16, "mean_bader_charge_e": 0.02}}, "upper W": {"W": {"atoms": 15, "mean_bader_charge_e": 0.01}}}, "net_bader_charge_e_per_nm2": {"F": -5.3}}, "notes": ["From the bottom up, the repeat's layers of atoms around the F are 8 W / 7 W / 2 F / 1 F / 7 W + 1 F / 8 W, with 2.2, 0.7, 0.7, 1.0 and 2.2 Å between their mean heights. The plane there that the fewest bonds between the leads' atoms cross has 73% as many as in the lower crystal, counting a bond as fading from 2.83 to 3.16 Å.", "On parting, 1 W of the leads moved by over 1 Å (up to 3.0), and the work includes whatever that rebuilding gains."], "structure": {"about": "The relaxed slab. Its first 16 atoms and its next 16 are perfect crystal, which the lower and the upper lead continue.", "cell_A": [[7.7624, 0.0, 0.0], [2.5875, 7.3185, 0.0], [0.0, 0.0, 34.0]], "atoms_A": [["W", 5.175, 3.659, 8.741], ["W", 5.175, 6.404, 8.741], ["W", 2.587, 1.83, 8.741], ["W", 2.587, 4.574, 8.741], ["W", 0.0, 0.0, 8.741], ["W", 7.762, 2.744, 8.741], ["W", 7.762, 5.489, 8.741], ["W", 5.175, 0.915, 8.741], ["W", 6.469, 4.574, 6.5], ["W", 3.881, 0.0, 6.5], ["W", 3.881, 2.744, 6.5], ["W", 3.881, 5.489, 6.5], ["W", 1.294, 0.915, 6.5], ["W", 1.294, 3.659, 6.5], ["W", 9.056, 6.404, 6.5], ["W", 6.469, 1.83, 6.5], ["W", 3.922, 5.506, 24.563], ["W", 3.922, 2.761, 24.563], ["W", 3.922, 0.017, 24.563], ["W", 6.509, 4.591, 24.563], ["W", 6.509, 1.847, 24.563], ["W", 9.097, 6.421, 24.563], ["W", 1.334, 3.676, 24.563], ["W", 1.334, 0.932, 24.563], ["W", 5.216, 6.421, 26.804], ["W", 5.216, 3.676, 26.804], ["W", 5.216, 0.932, 26.804], ["W", 7.803, 5.506, 26.804], ["W", 7.803, 2.761, 26.804], ["W", 0.041, 0.017, 26.804], ["W", 2.628, 4.591, 26.804], ["W", 2.628, 1.847, 26.804], ["W", 1.291, 0.929, 15.456], ["W", 6.444, 1.787, 15.407], ["W", 3.784, 2.755, 15.45], ["W", 9.071, 6.452, 15.48], ["W", 1.368, 3.724, 15.439], ["W", 3.834, 5.518, 15.434], ["W", 2.578, 1.828, 13.215], ["W", 2.586, 4.587, 13.228], ["W", 0.002, -0.001, 13.214], ["W", 7.756, 2.751, 13.193], ["W", 7.751, 5.485, 13.245], ["W", 5.174, 0.918, 13.245], ["W", 5.175, 3.676, 13.237], ["W", 5.186, 6.409, 13.181], ["W", 3.886, 2.748, 11.0], ["W", 3.875, 5.489, 10.976], ["W", 1.293, 0.915, 10.98], ["W", 1.296, 3.657, 10.981], ["W", 9.049, 6.401, 10.998], ["W", 6.466, 1.825, 10.982], ["W", 6.469, 4.573, 10.984], ["W", 3.881, 0.001, 10.979], ["W", 7.911, 2.675, 17.878], ["W", 0.075, 0.069, 17.794], ["W", 7.979, 5.634, 17.887], ["W", 2.563, 1.841, 17.815], ["W", 3.932, 0.015, 15.473], ["W", 2.641, 4.622, 17.749], ["W", 5.196, 0.926, 17.861], ["W", 5.116, 6.488, 17.811], ["W", 1.336, 3.661, 20.066], ["W", 1.335, 0.924, 20.109], ["W", 3.889, 5.509, 20.07], ["W", 3.923, 2.775, 20.049], ["W", 3.9, 0.022, 20.058], ["W", 6.487, 4.566, 20.159], ["W", 6.501, 1.829, 20.083], ["W", 9.089, 6.414, 20.066], ["W", 2.625, 4.599, 22.317], ["W", 2.642, 1.854, 22.306], ["W", 5.217, 6.425, 22.325], ["W", 5.216, 3.677, 22.317], ["W", 5.217, 0.928, 22.316], ["W", 7.801, 5.507, 22.319], ["W", 7.81, 2.764, 22.325], ["W", 0.049, 0.025, 22.324], ["F", 5.294, 2.852, 16.854], ["F", 7.188, 3.668, 16.168], ["F", 6.212, 4.529, 18.07], ["F", 5.773, 5.399, 16.096]]}, "run_times": ["r²SCAN relaxation of a bulk crystal, in our DFT code (1 atoms): 6 s on 8 vCPUs (AMD EPYC).", "r²SCAN relaxation of the bulk crystals on their common plane lattice, in our DFT code (1 atoms): 10 s on 16 vCPUs (AMD EPYC).", "search for the stack's forms with the learned potentials PET-MAD-XS and PET-MAD, 4 runs (82 atoms): 1,316 to 2,770 s each on 16 vCPUs (AMD EPYC, Intel Xeon).", "r²SCAN relaxation of the stack, in our DFT code, 12 runs (80 to 83 atoms): 22 to 30 s each on one H200.", "r²SCAN single point of a strained bulk crystal, in our DFT code (1 atoms): 22 s on 16 vCPUs (Intel Xeon).", "r²SCAN relaxation of the stack, in our DFT code (81 atoms): 24 s on one H100.", "r²SCAN single point, in our DFT code, 5 runs (40 to 82 atoms): 22 to 41 s each on one H200.", "search for the weakest cut with the learned potentials PET-MAD-XS and PET-MAD, 2 runs (82 atoms): 197 to 213 s each on 16 vCPUs (AMD EPYC).", "r²SCAN relaxation of one of the parted halves, in our DFT code, 12 runs (40 to 42 atoms): 8 to 17 s each on one H200.", "PBEsol relaxation of a bulk crystal, in our DFT code (1 atoms): 5 s on 8 vCPUs (AMD EPYC).", "PBEsol single point, in our DFT code, 3 runs (40 to 82 atoms): 18 to 29 s each on one H200.", "RPBE relaxation of a bulk crystal, in our DFT code (1 atoms): 5 s on 8 vCPUs (AMD EPYC).", "RPBE single point, in our DFT code, 3 runs (40 to 82 atoms): 17 to 29 s each on one H200.", "r²SCAN transmission in our DFT code, 3 runs (161 to 162 atoms): 79 to 82 s each on one H200.", "PBEsol transmission in our DFT code (162 atoms): 78 s on one H200.", "LAK transmission in our DFT code (162 atoms): 90 s on one H200.", "PBEsol+SOC transmission in our DFT code (162 atoms): 390 s on one H200."]}